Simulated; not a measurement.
{"material": "amorphous Hf₀.₇Ta₀.₃O₂.₁₅ on Ge", "family": "amorphous insulators on silicon, germanium and other cubic channels", "design": {"channel": "Ge", "host": "Hf", "guest": "Ta", "share": 0.3, "nitrogen": 0}, "what": "band alignment of amorphous Hf₀.₇Ta₀.₃O₂.₁₅ and Ge(001), as the mean of 10 stacks", "method": "A stack is periodic, with two abrupt interfaces on Ge(001), and has no native oxide, interlayer, hydrogen or fixed charge. The insulator has just enough extra anions to take the electrons of the faces' cut bonds. The insulator was melted and quenched between the faces by the learned potential PET-MAD, with every mass set to 25 u, under restraints that keep the channel whole, its back bonds free of anions, the anions apart and the film unpolarised. Then r²SCAN relaxed it for up to about eight steps at one k-point, with the channel's inner planes held, and lined up the two sides by the potentials at their atoms. The insulator's edges are medians over 6 cells of the glass alone, which PET-MAD quenched and r²SCAN relaxed. They are from PBE0 with 1/ε∞ of exact exchange, in one snapshot of PET-MAD's zero-point and 300 K vibrations. The channel's edges are HSE06's at r²SCAN's lattice, with the valence edge raised as spin–orbit coupling raises r²SCAN's. The code is our DFT code, but for the channel's lattice and spin–orbit shift and the glass's ε∞, which are VASP's. The optical permittivity is from r²SCAN in VASP.", "check_against_measurements": {"summary": "This method failed its check, against internal photoemission from one group on 12 channels and photoemission from seven groups on silicon. Between channels, a change in the insulator's conduction edge over the channel's valence edge was 0.68 eV off (root mean square), where 0.5 was allowed and predicting no change gives 0.70. A change of insulator was 0.69 eV off for electrons, against 0.64, and 0.87 for holes, against 0.92. Without silica, both were about twice as far off as predicting no change. Against internal photoemission, the conduction edges of insulators other than silica lay 0.5 eV too low on silicon, on average, and 0.5 eV too high on germanium. Barriers for holes were 0.7 eV too high on average, and Al₂O₃'s and HfO₂'s on silicon 0.9 to 2.3 eV too high. Nine of the alloy channels weren't compared, SiGe among them. The channel's gap, which the barrier for electrons subtracts, is unchecked, as are the density, the permittivity and the bonds.", "properties": {}}, "caveats": ["The potential feels no long-range field, and it sets where the ions near the interface end up, and so the interface's dipole. Melting eight pairs again in r²SCAN moved their mean barriers by up to 0.7 eV, and the standard errors leave that out.", "A stack has a gap if r²SCAN gives it over 0.3 eV at its one k-point. The others are averaged in, and the mean is unsound if they are the majority.", "By our own rule, a cell is partly crystallised if its cations' strongest Bragg peak is over half a perfect crystal's. Glassy ones have 0.15 to 0.4 of it, and some lie between.", "The hybrid's gaps of these glasses can miss those of real films by about 2 eV either way. Silica's is 9.9 eV against a measured 8.9 (Afanas'ev and Stesmans, 2000)."], "against_photoemission": "This very pair wasn't compared. In the check's HfO₂ on Ge, the insulator's conduction edge over the channel's valence edge is 0.52 eV above one group's measured value, and the barrier for holes is within 0.1 eV of what follows from that group's gap of the insulator. This design may miss by another amount.", "percent_of_stacks_with_a_gap": 100.0, "channel_gap_ev": 0.618, "values": {"electron_barrier_ev": 2.142, "hole_barrier_ev": 2.997, "insulator_gap_ev": 5.757, "density_g_cm3": 8.324, "optical_permittivity": 4.123}, "standard_errors_of_sampling": {"electron_barrier_ev": 0.121, "hole_barrier_ev": 0.104, "insulator_gap_ev": 0.126, "density_g_cm3": 0.115, "optical_permittivity": 0.044}, "standard_deviation_between_stacks_ev": 0.253, "with_the_glass_edges_from": {"r2scan": {"electron_barrier_ev": 1.548, "hole_barrier_ev": 2.13}, "hse06": {"electron_barrier_ev": 1.957, "hole_barrier_ev": 2.827}, "dielectric_dependent_pbe0_at_rest": {"electron_barrier_ev": 2.32, "hole_barrier_ev": 3.168}}, "partly_crystallised_but_counted_with_the_rest": {"stacks": "0 of 10", "cells_of_the_glass": "0 of 6"}, "definitions": "The barrier for holes is the channel's valence edge less the insulator's, and that for electrons is the insulator's conduction edge less the channel's. By our own rule, the glass's valence edge passes over one filled level for every 20 anions, which in oxides usually puts it 0.2 to 0.7 eV under the highest, and with nitrogen can put it further. Its conduction edge passes over up to as many empty levels that are spread over fewer than ten atoms.", "run_times": ["r²SCAN and HSE06 on the channel's crystal in our DFT code (8 atoms): 44 s on 16 vCPUs (Intel Xeon).", "melt, quench and vibrations of the glass with PET-MAD, 6 runs (104 atoms): 1,465 to 3,469 s each on 4 vCPUs (AMD EPYC, Intel Xeon).", "r²SCAN relaxation of the glass in our DFT code, 6 runs (104 atoms): 164 to 480 s each on 16 vCPUs (AMD EPYC).", "levels of the glass in our DFT code, once with HSE06 and twice with dielectric-dependent PBE0, 6 runs (104 atoms): 425 to 805 s each on 16 vCPUs (AMD EPYC, Intel Xeon).", "melt and quench of the insulator on the channel with PET-MAD, 10 runs (230 atoms): 439 to 1,492 s each on 16 vCPUs (AMD EPYC, Intel Xeon).", "r²SCAN relaxation of the stack in our DFT code, 10 runs (230 atoms): 470 to 697 s each on 16 vCPUs (AMD EPYC, Intel Xeon)."]}